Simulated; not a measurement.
{"formula": "Sc3TeS", "space_group": "P2_1/m", "property": "band gap", "method": {"name": "HSE06, without phonons or spin–orbit coupling", "program": "dft", "known_error": "In our tests HSE06 closed several narrow gaps, of up to 0.3 eV, and an optical one of 0.75 eV. A zero can also be false where the real crystal has a lower symmetry."}, "notes": ["The calculation keeps the crystal's symmetry, so it could miss a gap that needs orbitals or charges to order, or atoms to pair."], "values": {"band_gap_eV": 0.0, "band_gap_with_spin_orbit_eV": null}, "structure": {"cell": {"a": 6.282, "b": 3.847, "c": 8.806, "beta": 94.4}, "sites": [["Sc", "2e", 0.0145, 0.25, 0.1626], ["Sc", "2e", 0.1998, 0.25, 0.5856], ["Sc", "2e", 0.5209, 0.25, 0.1567], ["Te", "2e", 0.7088, 0.25, 0.6597], ["S", "2e", 0.2373, 0.25, 0.9231]], "relaxed_in": "r²SCAN", "starting_structure": "a calculated one from the Alexandria database"}, "ground_state": {"method": "r²SCAN", "program": "dft", "energy_above_hull_meV_per_atom": 94, "band_gap_eV": 0.0, "band_gap_with_spin_orbit_eV": 0.0, "magnetic_order": "none"}, "notes_on_the_results": {"notes": ["HSE06 with spin–orbit coupling wasn't run, since so plain a metal would have no gap with it either."]}, "run_times": {"this_property": ["HSE06 single point with band energies (10 atoms, 72 k-points, bands at 12 k-points): 4.0 min on 16 vCPUs (AMD EPYC)."]}}